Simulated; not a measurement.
{"formula": "LiBa2N", "space_group": "P4_2/nmc", "property": "electric field gradients and quadrupole couplings", "method": {"name": "r²SCAN+rVV10", "program": "dft", "known_error": "In our tests on 74 crystals, none a known magnet or with a U, 83 quadrupole couplings lay typically 10% from the measured ones, but small ones can be far off, and in four salts with nearly degenerate d orbitals Fe's Mössbauer splittings were mostly 1.6 to 3 times too large."}, "notes": ["The gradients are for atoms at rest. Vzz is the tensor's principal value of largest size. A coupling is the size of eQVzz/h, for the isotope's tabulated quadrupole moment Q (Stone, IAEA, INDC(NDS)-0833, 2021). A site's number counts its element's sites in the structure's order.", "The gradients are those of the magnetic state, whose order, uneven filling of the orbitals or slight distortion can give a site a gradient or an asymmetry that the structure's symmetry forbids. Where it makes a site's atoms differ, the largest is given. An NQR line leaves out the hyperfine field of that order, which would split it.", "The remaining notes are on the crystal's structure and ground state.", "r²SCAN+rVV10 can give a metal moments that are too large, or that the real one lacks, and can choose the wrong order."], "caution": "The crystal's structure or ground state is in some doubt; see the notes after the results.", "structure": {"origin_choice": 2, "cell": {"a": 8.051, "c": 15.969}, "sites": [["Li", "8g", 0.25, 0.5226, 0.0362], ["Ba", "8g", 0.25, 0.028, 0.641], ["Ba", "8g", 0.25, 0.5164, 0.3346], ["N", "8g", 0.25, 0.0022, 0.1615]], "relaxed_in": "r²SCAN+rVV10", "starting_structure": "a calculated one from the Materials Project"}, "values": {"sites": {"Li": {"Vzz_1e21_V_per_m2": -0.44, "asymmetry": 0.01, "isotope": "7Li", "quadrupole_coupling_size_MHz": 0.422, "highest_NQR_line_MHz": 0.211}, "Ba1": {"Vzz_1e21_V_per_m2": 14.5, "asymmetry": 0.02, "isotope": "137Ba", "quadrupole_coupling_size_MHz": 82.5, "highest_NQR_line_MHz": 41.2}, "Ba2": {"Vzz_1e21_V_per_m2": -6.94, "asymmetry": 0.75, "isotope": "137Ba", "quadrupole_coupling_size_MHz": 39.6, "highest_NQR_line_MHz": 21.6}, "N": {"Vzz_1e21_V_per_m2": 0.85, "asymmetry": 0.16, "Vzz_axis": "at 17° to its shortest bond (to Li)", "isotope": "14N", "quadrupole_coupling_size_MHz": 0.418, "highest_NQR_line_MHz": 0.331}}}, "ground_state": {"method": "r²SCAN+rVV10", "program": "dft", "energy_above_hull_meV_per_atom": 37, "magnetic_order": "ferromagnetic", "kind_of_order_is_decided_in_this_method": false}, "notes_on_the_results": {"notes": ["By Löwdin's projections, N's p orbital along the axis of Vzz holds 1.43 electrons, and the two across it 1.41 each on average. These counts move charge from anions to cations, so they compare only between sites with like neighbours, and to about 0.03 electron. In our tests an imbalance of under 0.2 electron followed the gradient poorly.", "At Li, Ba1 and Ba2, a coarser mesh of k-points may change the gradient by up to a quarter, or by 0.04 × 10²¹ V/m² where it is small.", "The remaining notes are on the crystal's structure and ground state.", "The magnetic order is undecided, since a rougher run with opposed spins, which are slight within the atomic spheres, ended near or below parallel spins and wasn't followed up."]}, "run_times": {"this_property": ["r²SCAN+rVV10 single point with electric field gradients, 2 runs (32 atoms, spin-polarised): 2.0 min (75 k-points) and 4.1 min (100 k-points) on 16 vCPUs (AMD EPYC).", "r²SCAN+rVV10 single point (32 atoms, 100 k-points, spin-polarised): 5.0 min on 16 vCPUs (AMD EPYC).", "Together these used 3.0 vCPU-hours."]}}